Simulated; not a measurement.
{"formula": "Mg5TiAu6", "space_group": "Immm", "property": "magnetic ground state among collinear orders", "method": {"name": "r²SCAN", "program": "dft", "known_error": "On metals with no moment on V to Ni or in an f shell in our tests, it told rightly whether a magnet has a net moment or is an antiferromagnet in 4 of 7, gave moments to 7 of 18 that have no magnetic order, and made weak magnets' moments several times too large. Its competing phases and elements may have used any of our builds. Put on one zero, their energies agreed within 0.13 meV per atom in nine of ten, but about one magnetic run in fifty ended in another state."}, "notes": ["The moments are spins alone, and a site's is that within a sphere whose radius is about 0.4 of its atom's shortest bond.", "The values with spin–orbit coupling rest on a further run, with no atom moved and the spins started along c. All the others leave it out.", "The polarisation is averaged over about 0.1 eV."], "caution": "Some of these results are doubtful; see the notes after them.", "structure": {"cell": {"a": 4.614, "b": 6.543, "c": 13.896}, "sites": [["Mg", "2a", 0, 0, 0], ["Mg", "4i", 0, 0, 0.3283], ["Mg", "4j", 0.5, 0, 0.1657], ["Ti", "2d", 0.5, 0, 0.5], ["Au", "4h", 0, 0.2323, 0.5], ["Au", "8l", 0, 0.2545, 0.1612]], "relaxed_in": "r²SCAN", "starting_structure": "a calculated one from the Alexandria database"}, "values": {"magnetic_order": "ferromagnetic", "kind_of_order_is_decided_in_this_method": true, "net_moment_μB_per_formula_unit": 0.46, "magnetisation_T": 0.026, "site_moments_μB": {"Ti": 0.33}, "spin_polarisation_at_fermi_level_percent": 7, "with_spin_orbit": {"sizes_of_spin_moments_μB": {"Ti": 0.33}, "net_spin_moment_μB_per_formula_unit": 0.48}, "without_it_on_the_same_k_points": {"sizes_of_spin_moments_μB": {"Ti": 0.37}, "net_spin_moment_μB_per_formula_unit": 0.51}, "list_of_orders": [{"order": "spins opposed in all of the Ti–Ti pairs at 4.61 Å", "energy_meV_per_magnetic_atom": -0.7}, {"order": "parallel spins", "energy_meV_per_magnetic_atom": 0}, {"order": "no moments", "energy_meV_per_magnetic_atom": 9.1}]}, "ground_state": {"method": "r²SCAN", "program": "dft", "energy_above_hull_meV_per_atom": 22}, "notes_on_the_results": {"notes": ["By their coarse meshes of k-points, the list's energies can be several meV off.", "DFT often gives a metal weak moments that the real one lacks, so this one's may not be real.", "This is the lowest state found from six collinear starts. The list's distances and energies, per Ti, are from rougher runs with fewer k-points, on the structure relaxed from parallel spins. With the full k-points, and relaxed only where that promised a gain, the best other state lies 4.3 meV per Ti higher."]}}